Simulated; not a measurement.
{"formula": "KAg2OsCl8", "space_group": "P-1", "property": "refractive index and optical absorption", "method": {"name": "r²SCAN+rVV10 by independent particles, moved to HSE06's gap, without excitons, local fields, phonons or spin–orbit coupling", "program": "dft", "known_error": "In our test on PbTe, whose gap spin–orbit coupling nearly closes, this method falsely made it a solar cell of 28% efficiency."}, "notes": ["Spin–orbit coupling, which is left out, may change the gap and this spectrum.", "The onsets share the error of HSE06's gap. In our one test on a magnet of a 4d or 5d metal HSE06's gap was about 2 eV wider than the measured one, and in 44 magnetic insulators of 3d metals it missed by 0.7 eV on average.", "The remaining notes are on the crystal's structure and ground state.", "The ground state's two gaps alone don't show whether spin–orbit coupling has inverted the bands.", "Without a U, the gap in r²SCAN+rVV10 of a compound with moments on an open d shell can be several times too narrow.", "The magnetic orders were compared without spin–orbit coupling, which is strong on Os, and can change which is lowest.", "r²SCAN+rVV10 can choose the wrong magnetic order, or give one to a crystal that really has none."], "caution": "Some of these results are doubtful; see the notes after them.", "structure": {"cell": {"a": 5.825, "b": 6.489, "c": 8.41, "alpha": 91.37, "beta": 91.78, "gamma": 112.3}, "sites": [["K", "1a", 0, 0, 0], ["Ag", "2i", 0.0351, 0.5186, 0.2227], ["Os", "1b", 0, 0, 0.5], ["Cl", "2i", 0.2144, 0.7649, 0.4874], ["Cl", "2i", 0.2563, 0.2317, 0.318], ["Cl", "2i", 0.2687, 0.2133, 0.702], ["Cl", "2i", 0.3017, 0.7023, 0.9831]], "relaxed_in": "r²SCAN+rVV10", "starting_structure": "a calculated one from the Alexandria database"}, "values": {"refractive_index_at_long_wavelengths": 3.0, "electronic_permittivity": 8.98, "refractive_index_at_589_nm": 1.78, "refractive_index_at_589_nm_by_polarisation": {"at 33° from b": 1.35, "at 33° from c": 1.87, "at 10° from a": 2.09}, "birefringence_at_long_wavelengths": 0.795, "birefringence_at_589_nm": 0.741, "abbe_number": null, "onset_of_direct_absorption_at_1_per_μm_eV": 0.64, "onset_above_band_gap_eV": 0.08, "onset_of_direct_absorption_at_10_per_μm_eV": 0.75, "direct_absorption_at_589_nm_per_μm": 9.8, "efficiency_of_an_ideal_solar_cell_0.5_μm_thick_by_direct_absorption_percent": 16.5}, "ground_state": {"method": "r²SCAN+rVV10", "program": "dft", "energy_above_hull_meV_per_atom": 66, "magnetic_order": "antiferromagnetic"}, "notes_on_the_results": {"notes": ["Spin–orbit coupling takes much of r²SCAN+rVV10's gap, so this spectrum, which lacks it, may be far from the real one.", "Every transition is moved up by 0.43 eV, which makes the least direct gap 0.64 eV, as in HSE06. The band gap in HSE06 is 0.56 eV, and without phonons nothing is absorbed between the two.", "The transition across r²SCAN+rVV10's least direct gap is weak: its Kane energy 2|p|²/m is 0.03 eV, as a mean over polarisations. No transition at that point up to 3.0 eV higher has a mean Kane energy of 1 eV.", "The polarisations' onsets lie close together: their spread, from where one reaches 1 per μm to where all do, is 0.06 eV.", "Up to 8 eV, the mean ε₂, smoothed by 0.1 eV, has peaks of 12 at 0.9 eV, 4.0 at 1.6 eV, 2.1 at 3.2 eV and 3.0 at 5.5 eV.", "Light of 589 nm lies above the direct gap, so the index there is the real part of a complex one, which we haven't tested and which can change fast with the wavelength. The mean index rises by 0.5263 from 656 to 486 nm, for an Abbe number of 1.5, which doesn't count, since the crystal absorbs at or near those wavelengths.", "Sunlight (AM1.5G) offers 64.4 mA/cm² above the band gap of 0.56 eV, of which a film 500 nm thick on a mirror, with no reflection at its front, absorbs 61.1 by direct transitions. With only the radiative loss of a perfect absorber with that gap, a film's efficiency would be 16.5%. That is as uncertain as the absorption near the edge.", "The shift exceeds the gap that it corrects, so the strength of the absorption near the edge is uncertain. Where that absorption is strong, the index is uncertain too, even at long wavelengths. In a magnet one shift for all transitions is crude, and those within an ion's own shell, which colour many such crystals, are missing. If p, d or f levels of Os form a band edge, spin–orbit coupling mixes them, which can brighten a weak or forbidden transition, though not one that parity forbids.", "The remaining notes are on the crystal's structure and ground state.", "The crystal's strongest bonds, judged by their lengths, formed layers before its relaxation, and now form a three-dimensional network."]}, "run_times": {"this_property": ["HSE06 single point with band energies, 3 runs (24 atoms, 12 k-points, bands at 7 k-points, spin-polarised): 88 s to 2.1 min each on 16 vCPUs (Intel Xeon), summing to 5.3 min.", "PBEsol+U single point, 6 runs (24 atoms, 6 k-points, spin-polarised): 19 to 32 s each on 4 vCPUs (Intel Xeon), summing to 2.6 min.", "PBEsol+U search for the lowest filling of the orbitals (24 atoms, 6 k-points, spin-polarised, light settings): 3.2 min on 4 vCPUs (Intel Xeon).", "r²SCAN+rVV10 single point with independent-particle optics (24 atoms, 168 k-points, 84-point k-mesh for the optics, 237 bands, k·p interpolation between the k-points, spin-polarised): 4.6 min on 16 vCPUs (Intel Xeon).", "r²SCAN+rVV10 single point with independent-particle optics (24 atoms, 168 k-points, 1 k-point for the optics, 40 empty bands, spin-polarised): 2.7 min on 16 vCPUs (Intel Xeon).", "Together these used 3.7 vCPU-hours."]}}